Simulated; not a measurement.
{"formula": "Pd2PtSn", "space_group": "P4/mmm", "property": "band gap", "method": {"name": "HSE06, without phonons or spin–orbit coupling, but for the values that name the coupling", "program": "dft", "known_error": "In our tests HSE06 closed several narrow gaps, of up to 0.3 eV, and an optical one of 0.75 eV. A zero can also be false where the real crystal has a lower symmetry."}, "structure": {"cell": {"a": 3.991, "c": 4.043}, "sites": [["Pd", "2e", 0, 0.5, 0.5], ["Pt", "1a", 0, 0, 0], ["Sn", "1c", 0.5, 0.5, 0]], "relaxed_in": "r²SCAN", "starting_structure": "a calculated one from the Alexandria database"}, "values": {"band_gap_eV": 0.0, "band_gap_with_spin_orbit_eV": 0.0}, "ground_state": {"method": "r²SCAN", "program": "dft", "energy_above_hull_meV_per_atom": 0, "band_gap_eV": 0.0, "band_gap_with_spin_orbit_eV": 0.0, "magnetic_order": "none"}, "notes_on_the_results": {"notes": ["The valence and conduction bands overlap, by at least 0.60 eV.", "When HSE06 is made self-consistent with spin–orbit coupling, any gap is still under 0.05 eV."]}, "run_times": {"this_property": ["HSE06 single point with band energies (4 atoms, 250 k-points, bands at 8 k-points): 66 s on 16 vCPUs (AMD EPYC).", "HSE06+SOC single point with band energies (4 atoms, 250 k-points, bands at 3 k-points): 2.6 min on 16 vCPUs (AMD EPYC).", "Together these used 59 vCPU-minutes."]}}